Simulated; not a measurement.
{"formula": "ReMnIr6", "space_group": "P4/mmm", "property": "electric field gradients and quadrupole couplings", "method": {"name": "r²SCAN", "program": "dft", "known_error": "In our tests on 74 crystals, none a known magnet or with a U, 83 quadrupole couplings lay typically 10% from the measured ones, but small ones can be far off, and in four salts with nearly degenerate d orbitals Fe's Mössbauer splittings were mostly 1.6 to 3 times too large."}, "notes": ["Spin–orbit coupling is left out, which can move the gradients at and beside Re and Ir. In our tests it moved some heavy elements' by next to nothing, and Bi's in Bi₂Se₃ by over half.", "The gradients are those of the magnetic state, whose order, uneven filling of the orbitals or slight distortion can give a site a gradient or an asymmetry that the structure's symmetry forbids. An NQR line leaves out the hyperfine field of that order, which would split it.", "The remaining notes are on the crystal's structure and ground state.", "r²SCAN can give a metal moments that are too large, or that the real one lacks, and can choose the wrong order."], "caution": "Some of these results are doubtful; see the notes after them.", "values": {"sites": null}, "structure": {"cell": {"a": 3.836, "c": 7.696}, "sites": [["Re", "1a", 0, 0, 0], ["Mn", "1b", 0, 0, 0.5], ["Ir", "1c", 0.5, 0.5, 0], ["Ir", "1d", 0.5, 0.5, 0.5], ["Ir", "4i", 0, 0.5, 0.2452]], "relaxed_in": "r²SCAN", "starting_structure": "a calculated one from the Alexandria database"}, "ground_state": {"method": "r²SCAN", "program": "dft", "energy_above_hull_meV_per_atom": 0, "magnetic_order": "antiferromagnetic"}, "notes_on_the_results": {"notes": ["The gradients are for atoms at rest. Vzz is the tensor's principal value of largest size, in 10²¹ V/m², and η its asymmetry. C_Q is the size of eQVzz/h, for ¹⁹¹Ir, which has spin 3/2 and Q = +816 mb (Stone, IAEA, INDC(NDS)-0833, 2021). A site's number counts its element's sites in the structure's order. None is given as a value, since a gradient at Ir didn't settle.", "The gradient at Ir1 didn't settle, since its Vzz of about −0.41 changes by 0.21 on a coarser mesh of k-points.", "At Ir2, Vzz = −6.96 along c and η = 0, so ¹⁹¹Ir has C_Q = 137 MHz and its NQR line at 68.7 MHz. A coarser mesh of k-points changes it by 6%.", "At Ir3, Vzz = −4.32 at right angles to c and η = 0.10, so ¹⁹¹Ir has C_Q = 85.1 MHz and its NQR line at 42.6 MHz. A coarser mesh of k-points changes it by 10%.", "By Löwdin's projections, Ir2's d orbitals hold 7.95 electrons, and dxy + dx²−y² − (dxz + dyz)/2 − dz² is +0.07, with z along the axis of Vzz; Ir3's d orbitals hold 7.90 electrons, and dxy + dx²−y² − (dxz + dyz)/2 − dz² is +0.02, with z along the axis of Vzz. These counts move charge from anions to cations, so they compare only between sites with like neighbours, and to about 0.03 electron. A positive imbalance makes Vzz more positive, but uneven p orbitals, which aren't counted, often outweigh it.", "Vzz at other sites: Re +0.56, Mn −0.04. Vzz at Mn is unsure, since it changes much with the k-points.", "At another element's site that isn't called unsure, a coarser mesh of k-points may change the gradient by up to a quarter, or by 0.04 × 10²¹ V/m² where it is small."]}, "run_times": {"this_property": ["r²SCAN single point with electric field gradients, 2 runs (16 atoms, spin-polarised, 800 eV cutoff): 1.9 min (392 k-points) and 3.8 min (864 k-points) on 16 vCPUs (Intel Xeon).", "r²SCAN single point (16 atoms, 392 k-points, spin-polarised): 59 s on 16 vCPUs (Intel Xeon).", "Together these used 1.8 vCPU-hours."]}}